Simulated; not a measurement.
{"formula": "Ba3SnO", "space_group": "Pm-3m", "property": "surface energy and work function", "of": {"face": "(1 1 1)", "termination": "half a plane of O, with Ba3Sn at 1.57 Å beneath it as cut"}, "method": {"name": "r²SCAN+rVV10 on a slab", "program": "dft", "known_error": "In our r²SCAN tests, work functions were 0.2 eV too low on average and up to 0.7 (37 faces of 16 crystals), and five elements' mean surface energies within 21% of measurement; compounds' are untested."}, "notes": ["The surface stress is rough: in our test on one face of a metal, it went from 0.8 to 1.9 N/m with the mesh and the thickness.", "The cut leaves half of one plane on each side, and a face that ends in a whole plane can have very different values.", "The cut breaks 11.7 Ba–Sn (3.84 Å) and 5.9 Ba–O (2.72 Å) bonds per nm², for the two new faces together.", "The slab is bare and stoichiometric. A learned potential (PET-OMat) chose its cut and starting positions, from which r²SCAN+rVV10 relaxed it. A reconstruction may have been missed, and no other thickness was tried.", "The values leave out spin–orbit coupling."], "caution": "The crystal's structure or ground state is in some doubt; see the notes after the results.", "values": {"surface_energy_J_per_m2": 0.81, "work_function_eV": 2.53, "tensile_surface_stress_averaged_over_directions_N_per_m": 0.0, "outer_atoms_move_out_from_slab_middle_A": {"O": -0.54}}, "structure": {"cell": {"a": 5.436}, "sites": [["Ba", "3c", 0, 0.5, 0.5], ["Sn", "1a", 0, 0, 0], ["O", "1b", 0.5, 0.5, 0.5]], "relaxed_in": "r²SCAN+rVV10", "starting_structure": "a measured one from the Crystallography Open Database", "slab": {"atoms": 50, "thickness_A": 15.7, "surface_cell": {"a": 7.69, "b": 13.32, "gamma": 90.0}}}, "ground_state": {"method": "r²SCAN+rVV10", "program": "dft", "energy_above_hull_meV_per_atom": 0, "magnetic_order": "none"}, "notes_on_the_results": {"notes": ["Another cut of this face gives 0.89 J/m², as the mean of its two sides.", "The remaining notes are on the crystal's structure and ground state.", "The ground state's bands, in r²SCAN+rVV10, touch or overlap only slightly, and that functional can close a real gap."]}, "run_times": {"this_property": ["The learned potential PET-OMat, screening and relaxations of candidate slabs, 3 runs (at most 112 atoms): from 45 s (1 face) to 1.9 min (7 faces) on 16 vCPUs (AMD EPYC), summing to 3.5 min.", "r²SCAN+rVV10 relaxation in a fixed cell, 5 runs (cell with vacuum): from 90 s (15 atoms, 49 k-points, 6 steps) to 12 min (30 atoms, 28 k-points, 7 steps) on 16 vCPUs (AMD EPYC), summing to 23 min.", "r²SCAN+rVV10 single point, 7 runs: from 15 s (10 atoms, 600 k-points) to 2.5 min (50 atoms, 40 k-points, cell with vacuum) on 16 vCPUs (AMD EPYC), summing to 8.8 min.", "r²SCAN+rVV10 single point, 3 runs (5 atoms): from 21 s (1,200 k-points) to 51 s (1,360 k-points) on 4 vCPUs (AMD EPYC), summing to 2.0 min.", "Together these used 9.6 vCPU-hours.", "These runs were for 5 cuts of its faces together."]}}